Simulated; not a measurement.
{"formula": "Ru3Pt", "space_group": "P-6m2", "property": "optical response and colour of a metal", "method": {"name": "r²SCAN", "program": "dft", "known_error": "In our tests on 21 metals, its reflectance near 633 nm missed the measured one by 4 percentage points in the median, but by 19 to 28 in copper, TiN and AuAl₂, and in an earlier test by 38 in VN."}, "notes": ["The spectrum is that of independent particles, without local fields or spin–orbit coupling. The free electrons' damping isn't calculated, but taken as 0.1 eV. The transitions between bands are smeared by 0.1 eV, and their lifetimes, which would smooth peaks and dips, are left out.", "A reflectance is a flat surface's at normal incidence, and the colour is that of its mirror reflection in daylight. They and ε are means over polarisations. The film is free-standing and has that mean ε, and the sunlight is AM1.5G. The sphere is far smaller than the wavelength, and a value for a range is a mean over photon energy. The dip is the lowest clear local minimum from 390 to 750 nm, and its place is only rough.", "The lowest plasmon is taken as the first energy at which ε₁ rises through zero with an ε₂ under 2, or under 5 if that zero is sharp. The strongest peak of energy loss can lie far higher. Over 8 eV ε₁ often grazes zero, so the plasmon can be many eV wide, and another zero could have counted. Its energy hasn't been tested against measurement."], "structure": {"cell": {"a": 2.722, "c": 8.71}, "sites": [["Ru", "1a", 0, 0, 0], ["Ru", "2h", "1/3", "2/3", 0.237], ["Pt", "1b", 0, 0, 0.5]], "relaxed_in": "r²SCAN", "starting_structure": "a calculated one from the Alexandria database"}, "values": {"unscreened_plasma_energy_of_free_electrons_eV": 6.91, "least_unscreened_plasma_energy_over_polarisations_eV": 5.22, "polarisation_of_plasmon_and_onset": "across c", "lowest_plasmon_eV": 10.28, "interband_onset_eV": null, "reflectance_percent": {"450 nm": 73, "550 nm": 71, "633 nm": 71, "650 nm": 72}, "permittivity_at_633_nm": {"ε1": -12, "ε2": 46}, "dip_in_reflectance": {"wavelength_nm": 490, "reflectance_percent": 68}, "interband_ε2": {"0.5 eV": 110, "0.75 eV": 98, "1 eV": 80, "1.25 eV": 69, "1.5 eV": 49, "2 eV": 44, "3 eV": 27, "5 eV": 8.1}, "plasmonic_quality_−ε1/ε2_at_633_nm": 0.26, "colour_CIELAB": {"L*": 87, "a*": 1, "b*": -1, "C*": 2}, "sunlight_absorbed_by_an_opaque_piece_percent": 26, "daylight_through_a_10_nm_film_percent": 8, "width_of_hyperbolic_range_eV": 0.0, "absorption_of_a_small_sphere_in_water_um2_per_um3": {"400 to 700 nm": 6.0, "700 to 1350 nm": 2.4}, "mean_interband_ε2_from_800_to_2500_nm": 81}, "ground_state": {"method": "r²SCAN", "program": "dft", "energy_above_hull_meV_per_atom": 22, "magnetic_order": "none"}, "notes_on_the_results": {"notes": ["The free electrons' plasma energy is 6.91 eV (7.6 across c and 5.2 along c). The plasmon is given for light polarised across c, where the crystal conducts best. That polarisation's ε₁ first rises through zero at 1.55 eV, but with an ε₂ of 41 that is too damped to count as a plasmon. The lowest zero that is sharp, or has little loss, is the plasmon at 10.28 eV.", "For light polarised across c, the ε₂ of the transitions between bands is already over 1 at 0.3 eV, the lowest energy that is looked at, so no onset is given. A clear window, in which it stays under 1 just above the plasmon, is looked for only where the plasmon lies under 5 eV.", "At 633 nm, depending on the polarisation, it reflects 69% across c and 76% along c, a contrast of 8 points by the unrounded values.", "The absorption of a small sphere of it in water has no strong, clear peak between 0.5 and 5 eV, but rises to 39 μm² per μm³ by 5 eV. The sphere's plasmon needs ε₁ near −3.5 and a small ε₂.", "From 0.43 eV to 1.13 eV, ε₁ is negative for one polarisation and positive for another, and that is the widest of several such stretches. But to count as hyperbolic it has to be larger in size than ε₂ in both, and no such range is 0.05 eV wide. Within that stretch it comes nearest at 1.00 eV, where ε is −46 + 63i across c and 30 + 129i along c."]}, "run_times": {"this_property": ["r²SCAN single point with independent-particle optics (4 atoms, 1,280 k-points, 75 bands, k·p interpolation between the k-points): 38 s on 4 vCPUs (AMD EPYC)."]}}